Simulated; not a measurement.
{"formula": "Ba3MnThS6", "space_group": "R-3c", "property": "electric field gradients and quadrupole couplings", "method": {"name": "r²SCAN+rVV10", "program": "dft", "known_error": "In our tests on 74 crystals, none a known magnet or with a U, 83 quadrupole couplings lay typically 10% from the measured ones, but small ones can be far off, and in four salts with nearly degenerate d orbitals Fe's Mössbauer splittings were mostly 1.6 to 3 times too large."}, "notes": ["The gradients are for atoms at rest. Vzz is the tensor's principal value of largest size. A coupling is the size of eQVzz/h, for the isotope's tabulated quadrupole moment Q (Stone, IAEA, INDC(NDS)-0833, 2021).", "Spin–orbit coupling is left out, which can move the gradients at and beside Th. In our tests it moved some heavy elements' by next to nothing, and Bi's in Bi₂Se₃ by over half.", "We haven't compared a gradient at Th with measurement, so the known error doesn't cover it.", "The gradients are those of the magnetic state, whose order, uneven filling of the orbitals or slight distortion can give a site a gradient or an asymmetry that the structure's symmetry forbids. Where it makes a site's atoms differ, the largest is given. An NQR line leaves out the hyperfine field of that order, which would split it.", "The remaining notes are on the crystal's structure and ground state.", "Without a U, the gap in r²SCAN+rVV10 of a compound with moments on an open d shell can be several times too narrow.", "r²SCAN+rVV10 can choose the wrong magnetic order, or give one to a crystal that really has none."], "caution": "The crystal's structure or ground state is in some doubt; see the notes after the results.", "values": {"sites": {"Ba": {"Vzz_1e21_V_per_m2": 5.35, "asymmetry": 0.08, "isotope": "137Ba", "quadrupole_coupling_size_MHz": 30.5, "highest_NQR_line_MHz": 15.3}, "Mn": {"Vzz_1e21_V_per_m2": -0.61, "asymmetry": 0.01, "Vzz_axis": "along c", "isotope": "55Mn", "quadrupole_coupling_size_MHz": 4.86, "highest_NQR_line_MHz": 1.46}, "Th": {"Vzz_1e21_V_per_m2": -47.9, "asymmetry": 0.0, "isotope": "229Th", "quadrupole_coupling_size_MHz": 3599, "highest_NQR_line_MHz": 1080}, "S": {"Vzz_1e21_V_per_m2": 1.49, "asymmetry": 0.69, "isotope": "33S", "quadrupole_coupling_size_MHz": 2.49, "highest_NQR_line_MHz": 1.34}}}, "structure": {"cell": {"a": 12.086, "c": 13.842}, "sites": [["Ba", "18e", 0.3796, 0, 0.25], ["Mn", "6b", 0, 0, 0], ["Th", "6a", 0, 0, 0.25], ["S", "36f", 0.0258, 0.1826, 0.3847]], "relaxed_in": "r²SCAN+rVV10", "starting_structure": "a guess, made by putting other elements into another crystal's structure, and relaxing or resizing it with learned potentials"}, "ground_state": {"method": "r²SCAN+rVV10", "program": "dft", "energy_above_hull_meV_per_atom": 1, "magnetic_order": "antiferromagnetic"}, "notes_on_the_results": {"notes": ["By Löwdin's projections, Mn's d orbitals hold 5.34 electrons, and dxy + dx²−y² − (dxz + dyz)/2 − dz² is +0.01, with z along the axis of Vzz. These counts move charge from anions to cations, so they compare only between sites with like neighbours, and to about 0.03 electron. A positive imbalance makes Vzz more positive, but uneven p orbitals, which aren't counted, often outweigh it.", "The remaining notes are on the crystal's structure and ground state.", "In rougher runs, whose k-points may differ, another magnetic order lies only 1.3 meV per Mn above the one that is given, and has a gap in r²SCAN+rVV10 that is about 0.3 eV narrower."]}, "run_times": {"this_property": ["r²SCAN+rVV10 single point with electric field gradients (44 atoms, 40 k-points, spin-polarised): 69 s on 16 vCPUs (AMD EPYC).", "r²SCAN+rVV10 single point (44 atoms, 40 k-points, spin-polarised): 2.0 min on 16 vCPUs (Intel Xeon).", "Together these used 50 vCPU-minutes."]}}